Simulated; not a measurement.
{"formula": "Hf4ZnSnN2", "space_group": "P-6m2", "property": "Mössbauer parameters", "of": {"nucleus": "119Sn"}, "method": {"name": "r²SCAN", "program": "dft", "known_error": "In our tests its isomer shifts missed 27 measured ones by 0.12 mm/s on average, and its splittings were typically a quarter off, and too large for tin(II)."}, "notes": ["The parameters are for atoms at rest. Velocities are for the γ ray of 23.87 keV. The splitting has the sign of eQVzz, for the excited level's tabulated quadrupole moment Q of −132 mb (Stone, IAEA, INDC(NDS)-0833, 2021).", "The isomer shift is against CaSnO₃ or SnO₂, from the density at the nucleus by a straight line that is fitted to the measured shifts of 27 sites. How well it ranks similar crystals hasn't been tested.", "Spin–orbit coupling is left out, which can move the gradients at and beside Hf and Sn. In our tests it moved some heavy elements' by next to nothing, and Bi's in Bi₂Se₃ by over half."], "values": {"sites": {"Sn": {"isomer_shift_mm_per_s": 1.96, "quadrupole_splitting_mm_per_s": 1.97, "Vzz_1e21_V_per_m2": -23.8, "asymmetry": 0, "Vzz_axis": "along c"}}}, "structure": {"cell": {"a": 3.241, "c": 14.109}, "sites": [["Hf", "2g", 0, 0, 0.3312], ["Hf", "2h", "1/3", "2/3", 0.1551], ["Zn", "1a", 0, 0, 0], ["Sn", "1d", "1/3", "2/3", 0.5], ["N", "2i", "2/3", "1/3", 0.2405]], "relaxed_in": "r²SCAN", "starting_structure": "a calculated one from the Open Quantum Materials Database"}, "ground_state": {"method": "r²SCAN", "program": "dft", "energy_above_hull_meV_per_atom": 98, "magnetic_order": "none"}, "notes_on_the_results": {"notes": ["By Löwdin's projections, Sn's valence shell holds 1.35 s and 2.82 p electrons, of which the p orbital along the axis of Vzz holds 1.17 electrons, and the two across it 0.83 each on average. These counts move charge from anions to cations, so they compare only between sites with like neighbours, and to about 0.03 electron. In our tests such counts followed large changes of a gradient, but not always those of about 10%. In a few test crystals an s electron was worth about +3.6 mm/s of shift, and a p electron −0.4."]}, "run_times": {"this_property": ["r²SCAN single point with electric field gradients (8 atoms, 3,750 k-points): 32 s on 16 vCPUs (AMD EPYC).", "r²SCAN single point with electric field gradients (8 atoms, 2,000 k-points): 48 s on 4 vCPUs (AMD EPYC).", "r²SCAN single point (8 atoms, 900 k-points): 34 s on 4 vCPUs (AMD EPYC).", "Together these used 14 vCPU-minutes."]}}